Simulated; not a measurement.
{"formula": "AgNi2VS4", "space_group": "P-42m", "property": "a calculation that gave no result", "of": {"calculation": "the dielectric response"}, "method": {"name": "the dielectric response, for the crystal as relaxed in r²SCAN", "program": "dft"}, "notes": ["Perturbation theory here doesn't take r²SCAN with spin. So this calculation moves atoms for the vibrations and the Born charges, and takes the electronic permittivity from HSE06, or failing that from PBEsol. It also repeats the whole in PBEsol, for comparison. But where the gap on the k-mesh is under 0.3 eV, it first relaxes the crystal again, with a U or in PBEsol, and in PBEsol perturbation theory gives everything.", "The remaining notes are on the crystal's structure and ground state.", "Without a U, r²SCAN can turn an insulating sulfide or selenide with moments into a metal, as r²SCAN did GaV₄S₈ in our tests, though most such metals had no gap in HSE06 either.", "r²SCAN can give a metal moments that are too large, or that the real one lacks, and can choose the wrong order."], "structure": {"cell": {"a": 5.352, "c": 5.788}, "sites": [["Ag", "1a", 0, 0, 0], ["Ni", "2f", 0.5, 0, 0.5], ["V", "1c", 0, 0, 0.5], ["S", "4n", 0.2476, 0.2476, 0.2986]], "relaxed_in": "r²SCAN", "starting_structure": "a calculated one from the Open Quantum Materials Database"}, "ground_state": {"method": "r²SCAN", "program": "dft", "energy_above_hull_meV_per_atom": 27, "magnetic_order": "antiferromagnetic"}, "notes_on_the_results": {"notes": ["With an atom moved, the magnetic atoms' orbitals changed their filling, so the response couldn't be followed."]}, "run_times": {"this_calculation": ["r²SCAN+U single point, 5 runs (16 atoms, spin-polarised): from 10 s (16 k-points, light settings) to 52 s (128 k-points) on 4 vCPUs (Intel Xeon), summing to 2.0 min.", "r²SCAN+U search for the lowest filling of the orbitals, 2 runs (16 atoms, 8 k-points, spin-polarised, light settings): 11 to 69 s each on 4 vCPUs (Intel Xeon).", "r²SCAN+U relaxation (16 atoms, 64 k-points, spin-polarised, 6 steps): 27 s on 16 vCPUs (Intel Xeon).", "r²SCAN+U single point with band energies, 3 runs (16 atoms, 128 k-points, spin-polarised): from 19 s (bands at 25 k-points) to 40 s (bands at 55 k-points) on 16 vCPUs (Intel Xeon), summing to 85 s.", "r²SCAN+U single point with Berry-phase polarisation, 5 runs (16 atoms, 196 k-points, spin-polarised): 25 s to 5.8 min each on 16 vCPUs, summing to 8.9 min.", "Together these used 3.1 vCPU-hours."]}}